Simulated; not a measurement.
{"step": "SiH3N(CH3)2* → N(CH3)2* + SiH3*", "covered_by": "I*, 8 in the cell, or 5.9 a nm²", "face": "Mo₃Si(110)", "about": "Part of a network of reactions for the thermal atomic layer deposition of Mo3Si on itself. The slab was cut from the crystal at rev-vdW-DF2's lattice (a = 4.891 Å), and is 6.7 Å thick, with its lowest 44% of atoms held and Si outermost. In rev-vdW-DF2 it had the lowest surface energy of 15 endings of 5 low-index faces that aren't polar, each in its smallest cell, at chemical potentials midway between those of the film's equilibria with its two neighbouring solids. In rev-vdW-DF2's tests of this slab with Cl, CO and an adatom, a finer k-mesh than the energies' moved an energy of adsorption by up to 0.008 eV (0.5%), a wider cell (where the site was the same) by 0.005 eV (0.3%), and more held layers by 0.05 eV (3.1%), where the percentages are of those energies' mean size.", "method": "Plane-wave PAW DFT in our DFT code. rev-vdW-DF2 made the structures and vibrations, from starts that learned potentials proposed, and r²SCAN+rVV10, optB88-vdW and RPBE are single points on those structures. optB88-vdW is close kin to rev-vdW-DF2, so their agreement shows little. RPBE has no dispersion, so it binds large fragments too weakly, to the slab and to each other. A star marks what is adsorbed. Energies are electronic, with no zero-point energy unless they say so. PET-MAD ran with D3 dispersion. The slab is Mo48Si24, with its lowest 32 atoms held, in a cell of 1.35 nm² by 25 Å, with a dipole correction. Its k-mesh is 2×2 shifted for structures and 3×3 shifted for energies, which are extrapolated from a Gaussian smearing of 0.2 eV. Each energy had a search for lower electronic states. rev-vdW-DF2's also tested for a magnet, and the other methods have spin only where it found one. In a bond or a structure the slab's atoms are marked (s) and the layer's (l), and z is from the slab's highest atom under the layer alone. Atoms count as bonded within 1.22 times the sum of their covalent radii plus 0.1 Å, and hollows of different stacking aren't told apart. Wavenumbers are with the slab held still, so by the reduced mass the stretch of a bond to one of its atoms is too low, by up to about half where that atom is much the lighter. The layer is held still too, so the stretch of a heavy atom's bond to one of its light atoms can be several times too low. The layer's copies are spectators, and whatever the equation names is added to them. Every structure has that same count, which stay whole on the slab but are arranged anew, and its energy is taken against the layer alone, as its own search arranged it, which needn't be the lowest way. What is added can squeeze the spectators into the rest of a small cell, which can cost more than on a wide face at this coverage. Only a metal atom that is added, bare or in a complex, may bond to spectators, and not if one of its ligands is their like. Any other bond to one counts as another species, and so as another step. Whether such a layer would form, or last at a process's temperature, isn't tested here. Each reactant and product is at its lowest found, in a cell of its own with the whole layer. But SiH3N(CH3)2* was sought by landing the free molecule, so a lower form may lie behind a barrier. A path may pass through such a form, and the values still count from the given one.", "the_layer_alone_in_rev-vdW-DF2": {"copies_by_their_bonds": {"I to 1 Mo and 1 Si": 8}}, "search": "The learned potential PET-MAD began 18 scans and 40 guesses with the bonds half made, tried tops in 112 further arrangements of the spectators, and refined the lowest. DFT tried 2 of its lowest paths, and a lower one may exist. Moves between sites, of the spectators too, are taken to be faster than the step.", "known_errors": ["Against 15 barriers of small molecules on Ru, Rh, Ir and NiAl, derived from measurements (three are those of functionals that match molecular beams, one of them RPBE), the mean absolute error was 0.41 eV (46% of the mean size) in rev-vdW-DF2, 0.50 (55%) in r²SCAN+rVV10, 0.35 (39%) in optB88-vdW and 0.16 (18%) in RPBE. On average rev-vdW-DF2 put the 7 from the gas 0.56 eV (77%) too low, the 5 splittings on the surface 0.29 eV (31%) too low and the 3 recombinations 0.28 eV (22%) too high. In rev-vdW-DF2, 29 differences between them of over 0.2 eV (0.87 on average) were 58% off, and 86% had the right sign. So rev-vdW-DF2 missed our pass mark (0.2 eV and 25%, with differences under 50% off and 85% right in sign). RPBE met it. Trends between faces are barely tested. No measured case had a halogen, a precursor or a large ligand, or was on Mo or a silicide.", "That check is of clean faces. Among spectators only two values were checked, water's binding among O on Ru and CO's barrier to burning among O on Rh (with 0.44 of a layer, against the measured 0.5), and the mean absolute error was 0.18 eV (20% of the mean size) in rev-vdW-DF2, 0.33 (37%) in r²SCAN+rVV10, 0.18 (21%) in optB88-vdW and 0.27 (30%) in RPBE. These are too few for a pass.", "A lower arrangement may exist. A fragment that is no step's reactant has seldom had such a start.", "Of 161 random states and tops on covered faces, a search twice as long from another seed found one lower by over 0.1 eV for 29 (18%), by 1.12 eV at most, and only a higher one for 25. It found one for 1 of the 2 that had none.", "In 14 random cases with no spin in the narrower cells, VASP's r²SCAN+rVV10 gave the saddles' heights over their two ends within 0.008 eV of this program's on average (1.0% of their mean size), and 0.04 eV at worst."], "outcome": "The top is a saddle that was converged on DFT's forces, with a negative curvature along its mode. DFT relaxations from its two sides gave the structures before and after it. Those could stop at 0.05 eV/Å, so either may be a shelf and no true minimum.", "top_above_the_reactants_eV": {"covered": {"rev-vdW-DF2": 2.22, "r²SCAN+rVV10": 2.4, "optB88-vdW": 2.42, "RPBE": 3.58, "range": "1.36 eV, 51% of their mean size (0.20 eV without RPBE)"}, "clean": {"rev-vdW-DF2": 1.54, "r²SCAN+rVV10": 1.66, "optB88-vdW": 1.52, "RPBE": 1.6}}, "top_above_the_free_molecule_eV": {"covered": {"rev-vdW-DF2": 1.84, "r²SCAN+rVV10": 1.99, "optB88-vdW": 1.92, "RPBE": 3.74, "range": "1.90 eV, 80% of their mean size (0.15 eV without RPBE)", "signs": "agree"}, "clean": {"rev-vdW-DF2": -0.73, "r²SCAN+rVV10": -0.8, "optB88-vdW": -0.57, "RPBE": 0.49}}, "rise_of_the_top_from_the_clean_face_eV": {"rev-vdW-DF2": 2.57, "r²SCAN+rVV10": 2.8, "optB88-vdW": 2.49, "RPBE": 3.24, "range": "0.75 eV, 27% of their mean size (0.31 eV without RPBE)", "signs": "agree"}, "entrance": {"about": "A rough estimate of what it costs to get through the layer. PET-MAD pressed the molecule through the layer onto the slab and lifted it off in several ways, and DFT relaxed only the highest point of the lowest one or two, with the height of its centre held and springs that keep its bonds from stretching far, which can raise it. A point whose layer then moved by over 0.8 Å is passed over, so the easiest way in may be lower. It lay 1.8 Å from the slab. That is no saddle, it includes any rearranging of the layer, and the factor has no entropy. In rev-vdW-DF2 it takes 1.4 eV/Å to hold it there, so it's on a steep slope, and the top lies elsewhere. The layer moved by up to 0.4 Å in that relaxation, so a point further in may lie higher.", "above_the_free_molecule_eV": {"rev-vdW-DF2": 1.0, "r²SCAN+rVV10": 1.0, "optB88-vdW": 1.03, "RPBE": 2.33, "range": "1.33 eV, 99% of their mean size (0.03 eV without RPBE)", "signs": "agree"}, "°C": [200, 300, 400], "log10_Boltzmann_factor": {"rev-vdW-DF2": [-10.6, -8.8, -7.5], "r²SCAN+rVV10": [-10.6, -8.8, -7.5], "optB88-vdW": [-11.0, -9.1, -7.7], "RPBE": [-24.8, -20.5, -17.5], "range": [14.2, 11.7, 10.0], "range_without_RPBE": [0.4, 0.3, 0.2]}}, "rates": {"about": "By transition-state theory, at kT/h over the highest in free energy of the top and the two sides, with no tunnelling, diffusion or count of equivalent paths. Where two fragments meet, a constant is per site, and is to be multiplied by both coverages. The adsorbate's atoms vibrate harmonically on a rigid slab, with imaginary modes and those under 50 cm⁻¹ raised to that, which understates the entropy of what is loosely bound. They leave out the layer's own vibrations and the entropy of its arrangements. The products apart have no energy here, so no rise to them is counted.", "°C": [200, 300, 400], "forward": {"rev-vdW-DF2_zero_point_change_to_the_top_eV": -0.02, "rev-vdW-DF2_prefactor_over_the_top_at_300_°C_per_s": "7.9e+09", "log10_rate_constant_per_s": {"rev-vdW-DF2": [-13.6, -9.5, -6.7], "r²SCAN+rVV10": [-15.4, -11.1, -8.0], "optB88-vdW": [-15.7, -11.3, -8.2], "RPBE": [-28.0, -21.4, -16.8], "range": [14.4, 11.9, 10.1], "range_without_RPBE": [2.1, 1.8, 1.5]}}, "from_the_gas": {"about": "Of an ideal gas that is trapped at every collision, and then either leaves or takes this step, on 15 sites a nm². It assumes a free way to where the path begins, which may be a ready hole in the layer, so the real chance may be orders of magnitude lower, as by the entrance's factor.", "collisions_per_site_and_s_at_10_Pa": [9300.0, 8500.0, 7800.0], "log10_chance_per_collision_if_the_way_in_is_free": {"rev-vdW-DF2": [-26.2, -22.7, -20.2], "r²SCAN+rVV10": [-27.9, -24.0, -21.3], "optB88-vdW": [-27.1, -23.4, -20.7], "RPBE": [-46.4, -39.4, -34.4], "range": [20.2, 16.7, 14.2], "range_without_RPBE": [1.7, 1.3, 1.1]}}}, "in_rev-vdW-DF2": {"apart": {"SiH3N(CH3)2*": "it lies clear of the slab", "SiH3*": "Si to 2 Mo and 2 Si; H to 1 Mo (×2)"}, "along_the_path": {"before": {"eV_against_the_top_on_the_structures_mesh": -1.0, "parting_N5–Si10_Å": 1.84, "bonded": "N to 1 Mo; Si to 2 Mo and 1 Si; H to 1 Mo"}, "top": {"eV_against_the_top_on_the_structures_mesh": 0.0, "parting_N5–Si10_Å": 2.81, "bonded": "N to 1 Mo; Si to 2 Mo and 1 Si; H to 1 Mo"}, "after": {"eV_against_the_top_on_the_structures_mesh": -0.1, "parting_N5–Si10_Å": 3.21, "bonded": "N to 1 Mo; Si to 1 Mo and 1 Si; H to 1 Mo"}}, "at_the_top": {"bonds_to_the_slab_Å": {"N5–Mo(s)": [2.05], "Si10–Si(s)": [2.44], "Si10–Mo(s)": [2.58, 3.12], "H13–Mo(s)": [1.85]}, "own_bonds_Å": {"C1–N5": 1.45, "N5–C6": 1.46, "Si10–H11": 1.5, "Si10–H12": 1.48, "Si10–H13": 1.62}, "bader_charge_e": -0.33, "bader_charges_e": {"C1": 0.3, "N5": -1.04, "C6": 0.3, "Si10": 1.81}, "work_function_eV": {"the_layer_alone": 4.83, "with_it": 4.82}, "wavenumbers_cm-1": "50i 102 153 164 195 257 262 280 281 295 333 379 459 529 597 733 915 930 997 1025 1078 1121 1189 1362 1385 1401 1404 1410 1425 1432 1440 2110 2183 2869 2877 2918 2939 3062 3069", "to_the_nearest_spectators_Å": ["H3–I(l) 2.65", "H13–I(l) 2.70", "H7–I(l) 2.86"], "structure_Å": "C1 0.00 0.00 2.85; H2 -0.35 0.70 3.63; H3 0.92 0.38 2.41; H4 0.22 -0.95 3.36; N5 -1.03 -0.19 1.84; C6 -2.23 -0.64 2.54; H7 -3.01 -0.98 1.85; H8 -1.98 -1.47 3.22; H9 -2.64 0.18 3.16; Si10 -0.98 2.61 1.77; H11 0.07 3.25 2.63; H12 -1.97 2.01 2.71; H13 -1.86 3.83 1.17; Mo(s) -1.04 0.17 -0.17; Mo(s) -1.77 3.29 -0.59; Si(s) 0.62 2.35 -0.05; I(l) 3.53 0.72 2.02; I(l) -3.32 5.28 2.92; I(l) -5.61 -2.06 2.34"}}, "notes": ["SiH3N(CH3)2* is bound differently on the clean face (N to 1 Si; Si to 2 Mo and 2 Si; H to 1 Mo (×2)), so the two faces' values are of unlike states.", "In RPBE the reactant lies above the free molecule at this structure, so barriers and rates from that state mean little there."], "doubts": ["Some of these results are doubtful; see the notes after them."], "notes_on_the_results": {"doubts": ["In rev-vdW-DF2 1 of 5 starts of SiH3* didn't stay as they were. The lowest of those bonded to a spectator, or changed or pushed off one, 0.17 eV below the given state, which may be short-lived."]}, "run_times": ["a search for a fragment's layers with the learned potential PET-MAD (84 atoms): 1,198 s on 16 vCPUs (AMD EPYC).", "anneals by molecular dynamics, and relaxations with a learned potential, and not DFT (80 atoms): 90 s on one shared H100.", "relaxations with a learned potential, and not DFT (80 atoms): 1 s on one shared H100.", "rev-vdW-DF2 relaxation of a slab in our DFT code, 4 runs (80 atoms): 91 to 182 s each on 16 vCPUs (AMD EPYC).", "rev-vdW-DF2 single point on a slab in our DFT code, with a search for lower electronic states, 4 runs (80 to 93 atoms): 34 to 479 s each on 16 vCPUs (AMD EPYC).", "a search for a fragment's poses with the learned potential PET-MAD (85 atoms): 787 s on 16 vCPUs (AMD EPYC).", "a search for a step's saddles with the learned potential PET-MAD, 2 runs (85 to 93 atoms): 1,140 to 1,164 s each on 16 vCPUs (AMD EPYC).", "a search for a fragment's poses among spectators with the learned potential PET-MAD (93 atoms): 1,091 s on 16 vCPUs (AMD EPYC).", "rev-vdW-DF2 search for a saddle and its ends in our DFT code, with the learned potential PET-MAD choosing the steps (93 atoms): 679 s on 16 vCPUs (AMD EPYC).", "r²SCAN+rVV10 single point on a slab in our DFT code, with a search for lower electronic states, 2 runs (80 to 93 atoms): 178 to 199 s each on 16 vCPUs (AMD EPYC).", "optB88-vdW single point on a slab in our DFT code, with a search for lower electronic states, 2 runs (80 to 93 atoms): 66 to 71 s each on 16 vCPUs (AMD EPYC).", "RPBE single point on a slab in our DFT code, with a search for lower electronic states, 2 runs (80 to 93 atoms): 44 to 114 s each on 16 vCPUs (AMD EPYC, Intel Xeon).", "rev-vdW-DF2 force constants of an adsorbate by finite differences in our DFT code, 3 runs (93 atoms): 745 to 1,183 s each on 16 vCPUs (AMD EPYC, Intel Xeon)."]}